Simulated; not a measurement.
{"formula": "Hf3IrGa3", "space_group": "Cmcm", "property": "orbital make-up of the electronic states", "method": {"name": "r²SCAN, with Löwdin's projections of the states", "program": "our DFT code", "known_error": "In our tests on 61 crystals, our DFT code and VASP agreed within 0.05 eV on a centre and 1 point on a share nine times in ten, but another choice of orbitals often changes a share by 10 to 60% of itself, and typically moves a centre by 0.1 eV, or by 0.3 for an early metal's d and 0.7 for a metal's p."}, "notes": ["Our DFT code projects the states on free atoms' orbitals, made orthogonal by Löwdin's method, and our own script averages over energy, so counts and shares are approximate.", "A shell's centre is the mean energy of the middle 80% of its filled states, over all its element's atoms, and its marks are the means around their 10% and 90% points. Its count includes its share of the bonds, so a formally empty shell has one too.", "Energies are from the Fermi level, and states are counted down to −12 eV, or −17 for Hf 5d, Ga 4s and Ga 4p. A shell may have gaps between its marks, so its centre is a mean and needn't be a level. Weight in a distant band can pull a mark far out, and the centre too.", "Densities of states are of both spins, and are converged to about 5%, except beside narrow peaks and in dips. Those at the Fermi level are averaged over about 0.1 eV, so beside a steep edge they take in its tail.", "The rest of the states lies in shells that aren't named, such as most elements' outer s, or in no orbital, as between the atoms. Most metals' empty p shells aren't projected on, so their neighbours' counts and shares take in part of that weight.", "These states are calculated without spin–orbit coupling, which would split Hf 5d and Ir 5d."], "structure": {"cell": {"a": 3.761, "b": 10.012, "c": 13.063}, "sites": [["Hf", "4c", 0, 0.0096, 0.25], ["Hf", "8f", 0, 0.3099, 0.0975], ["Ir", "4a", 0, 0, 0], ["Ga", "4c", 0, 0.7411, 0.25], ["Ga", "8f", 0, 0.4086, 0.6034]], "relaxed_in": "r²SCAN", "starting_structure": "a calculated one from the Alexandria database"}, "values": {"filled_shells": {"Hf 5d": {"electrons_per_atom": 3.0, "centre_eV": -2.16, "lower_mark_eV": -6.2, "upper_mark_eV": -0.3}, "Ir 5d": {"electrons_per_atom": 7.9, "centre_eV": -3.23, "lower_mark_eV": -5.0, "upper_mark_eV": -1.4}, "Ga 4s": {"electrons_per_atom": 1.0, "centre_eV": -7.45, "lower_mark_eV": -9.8, "upper_mark_eV": -3.3}, "Ga 4p": {"electrons_per_atom": 2.4, "centre_eV": -3.29, "lower_mark_eV": -7.3, "upper_mark_eV": -0.9}}, "states_at_the_fermi_level_per_eV_per_atom": 0.51, "mean_states_per_eV_per_atom_in_ranges_from_the_fermi_level": {"−1.5 to 0 eV": 0.65, "−0.3 to 0 eV": 0.56, "0 to 0.3 eV": 0.61, "0 to 1.5 eV": 0.48}, "shares_at_the_fermi_level_percent": {"Hf 5d": 66, "Ga 4p": 15, "Ir 5d": 13, "Ga 4s": 1, "the rest": 4}, "states_at_the_fermi_level_per_eV_per_atom_of_its_element": {"Hf 5d": 0.78, "Ir 5d": 0.48, "Ga 4s": 0.015, "Ga 4p": 0.18}}, "ground_state": {"method": "r²SCAN", "program": "our DFT code", "energy_above_hull_meV_per_atom": 89, "magnetic_order": "none"}, "notes_on_the_results": {"notes": ["Within 1.5 eV of the Fermi level the density of states, per eV and atom and averaged over about 0.1 eV, is highest (0.75) at −1.20 eV. Within 1.5 eV of the Fermi level it is lowest (0.40) at +0.60 eV."]}, "run_times": {"this_property": ["Our DFT code, r²SCAN single point with density of states (14 atoms, 300 k-points, 1,805-point k-mesh for the density of states): 2.1 min on 16 vCPUs (Intel Xeon)."]}}